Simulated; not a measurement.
{"formula": "K3La2ScS6", "space_group": "C2/m", "property": "effective masses", "method": {"name": "r²SCAN+rVV10 without spin–orbit coupling or phonons, as the bare bands' conductivity masses, averaged over each edge's carriers at 300 K", "program": "The DFT code and BoltzTraP2 26.3.1", "known_error": "In our tests against HSE06 with spin–orbit coupling, r²SCAN's mean masses were 8% off for the electrons of 12 semiconductors and 13% off for the holes of nine, which were mostly too light."}, "notes": ["A carrier's mass is the harmonic mean over directions.", "The distance to the next band is the least at one k-point, among the states within 0.1 eV of the edge.", "Coordinates of k are in the reciprocal axes of the conventional cell.", "The remaining notes are on the crystal's structure and ground state.", "The gap in r²SCAN+rVV10 is typically 20 to 30% too narrow, by our tests."], "values": {"electron_mass_mₑ": 0.78, "electron_masses_by_direction_mₑ": {"along b": 0.68, "at 17° from [101]": 0.74, "at 13° from [10−1]": 0.96}, "electron_density_of_states_mass_mₑ": 1.3, "effective_density_of_conduction_states_at_300_K_per_cm3": 3.9e+19, "conduction_bottom_at": "zone-boundary point k = (0, 1, 0)", "distance_to_the_next_conduction_band_eV": 0.21, "hole_mass_mₑ": 1.3, "hole_masses_by_direction_mₑ": {"along a": 1.0, "along b": 1.0, "normal to the ab plane": 4.2}, "hole_density_of_states_mass_mₑ": 2.2, "effective_density_of_valence_states_at_300_K_per_cm3": 8.5e+19, "valence_top_at": "Γ", "distance_to_the_next_valence_band_eV": 0.0}, "structure": {"cell": {"a": 7.142, "b": 12.373, "c": 7.638, "beta": 108.26}, "sites": [["K", "2a", 0, 0, 0], ["K", "4g", 0, 0.3313, 0], ["La", "4h", 0, 0.1665, 0.5], ["Sc", "2d", 0, 0.5, 0.5], ["S", "4i", 0.2598, 0, 0.7048], ["S", "8j", 0.2232, 0.3453, 0.7053]], "relaxed_in": "r²SCAN+rVV10", "starting_structure": "a calculated one from the Alexandria database"}, "ground_state": {"method": "r²SCAN+rVV10", "program": "dft", "energy_above_hull_meV_per_atom": 28, "magnetic_order": "none"}, "run_times": {"this_property": ["r²SCAN+rVV10 single point with band energies, 6 runs (12 atoms, 30 k-points): from 11 s (bands at 55 k-points) to 33 s (bands at 258 k-points) on 16 vCPUs (Intel Xeon), summing to 1.8 min.", "BoltzTraP2, band interpolation and Boltzmann transport (12 atoms, 9 bands, 710 irreducible k-points): 29 s on 4 vCPUs (Intel Xeon).", "Together these used 31 vCPU-minutes."]}}